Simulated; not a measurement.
{"formula": "NbCoSn", "space_group": "F-43m", "property": "Bader charges", "method": {"name": "r²SCAN, with Bader's analysis of the density", "program": "our DFT code", "known_error": "In our tests on over 100 crystals, our DFT code's and VASP's mean charges of an element differed by 0.01 e in the median, and by about 0.3 e at most, in perchlorates, where our DFT code's match a calculation with all the electrons."}, "notes": ["A Bader charge is not an oxidation state: in a salt it's usually smaller, and in an alloy it also counts how the atoms share the space.", "Our own script averages the atoms' charges, and gives any maximum of the density on a bond between two like atoms of a non-metal or metalloid to those atoms.", "The values leave out spin–orbit coupling.", "The remaining notes are on the crystal's structure and ground state.", "In an intermetallic compound, boride, carbide or silicide of a transition metal, the gap in r²SCAN can be too wide as well as too narrow."], "caution": "The crystal's structure or ground state is in some doubt; see the notes after the results.", "values": {"mean_charges_e": {"Nb": 1.13, "Co": -1.02, "Sn": -0.12}, "mean_basin_volumes_Å3": {"Nb": 15.5, "Co": 15.5, "Sn": 21.1}}, "structure": {"cell": {"a": 5.93}, "sites": [["Nb", "4a", 0, 0, 0], ["Co", "4c", 0.25, 0.25, 0.25], ["Sn", "4b", 0.5, 0.5, 0.5]], "relaxed_in": "r²SCAN", "starting_structure": "a calculated one from the Materials Project"}, "ground_state": {"method": "r²SCAN", "program": "our DFT code", "energy_above_hull_meV_per_atom": 0, "magnetic_order": "none"}, "notes_on_the_results": {"notes": ["The remaining notes are on the crystal's structure and ground state.", "Learned potentials relaxed some other structures of this formula and put them higher, and DFT didn't calculate them, so one may still be lower."]}, "run_times": {"this_property": ["Our DFT code, r²SCAN single point with Bader charges (3 atoms, 9×9×9 k-mesh): 8 s on 4 vCPUs (AMD EPYC)."]}}